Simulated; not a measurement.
{"material": "amorphous Ge₃₆Sb₂₆Se₃₈", "family": "selector and phase-change alloys", "design": {"base": "Se", "second": "Ge", "second_percent": 36, "third": "Sb", "third_percent": 26, "fourth": null, "fourth_percent": 0}, "nominal_atomic_percent": {"Ge": 36.0, "Sb": 26.0, "Se": 38.0}, "method": "A learned potential (a NEP) cooled 6 melts of about 100 atoms (starting temperature 1200 K) at 0.7 K/ps, under 0.3 GPa, and another, PET-MAD, annealed them. r²SCAN+rVV10 then relaxed each glass's atoms and volume at 0 K. The melts were cooled under a load, which was chosen to bring six trial glasses near their measured densities. So fast a quench leaves more disorder than a real glass has, and the composition may really crystallise or unmix. The cells were relaxed in r²SCAN+rVV10 at one k-point, without spin, first by VASP and then more tightly by our DFT code, which moved a cell's atoms by up to 0.78 Å. The density, the neighbours, the spectrum and HSE06's levels are our DFT code's, of the cells as it left them. The moduli, the formation energy and any dielectric constant are VASP's, of the cells as VASP had left them. A cell counts as relaxed if no force is over 0.15 eV/Å. A learned potential proposes how the ions follow a strain or a field, and directions in which it slides are pinned. That can leave one cell's modulus a fifth too high. The moduli are Voigt's averages, an upper bound. Neighbours are counted within 0.4 Å of the sum of their covalent radii but not across four-membered rings, and their means are over the atoms. The mean bond length averages each kind of bond's median. The formation energy is from the elements' crystals and molecules, whose runs had their own cutoff and k-meshes, with no correction. The electrons' responses are plain r²SCAN's. The spectrum is our DFT code's, of independent electrons on a 2×2×2 mesh, with the empty bands raised by HSE06's shift. Tauc's line is fitted where α is 100,000 to 400,000 per cm. The index is at 1550 nm, from that spectrum alone. The index leaves out the defects' absorption, below the Tauc gap or under 0.25 eV in r²SCAN. A nearly gapless cell's index can be a fifth from the others'. In plain r²SCAN the mean gap of the cells is 0.43 eV at Γ, but 0.23 eV on the spectrum's mesh, so a gap at Γ can overstate a cell's band gap.", "check_against_measurements": {"summary": "Against measurements on chalcogenide films and glasses, this method's mean error, and its root-mean-square error in a change, were: density 3% low and 4% (32 cases, and 1 with no value); Young's modulus 14% low and 20% (32 cases); index 7% high and 11% (18 cases); dielectric constant κ 4% high and 24% (8 cases, and 2 with no value); Tauc gap 22% low and 29% (27 cases). Over amorphous materials of all sorts, they were 1% high and 2% for 50 bond lengths, and 1% high and 13% for 53 coordination numbers. Between like materials the Tauc gap did no better than predicting no change. There were too few cases to judge dielectric constant κ. No formation energy or thermal conductivity was compared. The check didn't have our DFT code's relaxation, spectra and levels, so the errors with those are untested.", "properties": {"density": {"bar": "met", "least_change_taken_as_resolved": "10%"}, "Young's modulus": {"bar": "missed, with an error in a change of 20%, against a bar of 13% and 44% for predicting no change", "least_change_taken_as_resolved": "22%"}, "refractive index": {"bar": "missed, with an error in a change of 11%, against a bar of 3.5% and 22% for predicting no change", "least_change_taken_as_resolved": "13%"}, "mean bond length": {"bar": "missed, with an error in a change of 2.7% among films, against a bar of 2% and 22% for predicting no change", "least_change_taken_as_resolved": "4%"}, "mean coordination number": {"bar": "missed, with an error in a change of 13% (15% among films), against a bar of 10% and 69% for predicting no change", "least_change_taken_as_resolved": "17%"}}, "failed": {"Tauc gap, between like materials": "an error in a change of 29%, against a bar of 9% and 24% for predicting no change"}}, "density_g_per_cm3": {"mean": 5.201, "standard_error": 0.02, "cells": 6}, "youngs_modulus_gpa": null, "refractive_index": {"mean": 4.143, "standard_error": 0.053, "cells": 6}, "tauc_gap_ev": {"mean": 0.502, "standard_error": 0.068, "cells": 6}, "mean_coordination": {"mean": 3.04, "standard_error": 0.021, "cells": 6}, "mean_bond_length_angstrom": {"mean": 2.578, "standard_error": 0.009, "cells": 6}, "formation_energy_ev_per_atom": {"mean": -0.048, "standard_error": 0.004, "cells": 6}, "reuss_lower_bound_on_youngs_modulus_gpa": null, "neighbours": {"Ge": {"Ge": {"number": 1.12, "median_distance_angstrom": 2.498}, "Sb": {"number": 0.759, "median_distance_angstrom": 2.703}, "Se": {"number": 1.889, "median_distance_angstrom": 2.443}}, "Sb": {"Ge": {"number": 1.051, "median_distance_angstrom": 2.703}, "Sb": {"number": 1.449, "median_distance_angstrom": 2.909}, "Se": {"number": 0.679, "median_distance_angstrom": 2.643}}, "Se": {"Ge": {"number": 1.789, "median_distance_angstrom": 2.443}, "Sb": {"number": 0.465, "median_distance_angstrom": 2.643}}}, "spectrum": {"note": "Near and below the gap it includes the defect states that so fast a quench leaves. There one cell's transition can dominate, and so coarse a mesh can exaggerate it. Points that those lowest transitions dominate are left out.", "photon_energy_ev": [1.0, 1.5, 2.0, 2.5, 3.0, 3.5], "epsilon_2": [6.508, 9.641, 11.427, 13.151, 14.049, 14.124]}, "each_cells_hse06_gap_between_levels_at_gamma_ev": [0.561, 0.731, 0.631, 0.559, 0.512, 0.739], "hse06_shift_of_the_spectrum_ev": 0.271, "each_cells_refractive_index": [3.886, 4.251, 4.24, 4.213, 4.166, 4.2], "notes_on_the_results": {"why_null": "Values of youngs_modulus_gpa and reuss_lower_bound_on_youngs_modulus_gpa that aren't known to be sound are left out.", "remarks": ["Cell 1 gave no response to a field. As VASP had left it, its gap in r²SCAN is under 0.25 eV on the spectrum's finer mesh, which is too narrow for a finite field, and its response is left out.", "Cell 2 gave no response to a field. As VASP had left it, its gap in r²SCAN is under 0.25 eV on the spectrum's finer mesh, which is too narrow for a finite field, and its response is left out.", "Cell 4 gave no response to a field. The electrons didn't reach self-consistency.", "HSE06's highest filled and lowest empty levels at Γ may be a defect's.", "HSE06's shift is how much further apart it puts the six levels on each side of the gap, on average, than r²SCAN does.", "Tauc's line is fitted to the cells' mean r²SCAN spectrum of independent electrons, raised by HSE06's shift, where α is 100,000 to 400,000 cm⁻¹.", "The cells that have a spectrum have a mean density of 5.201 g/cm³.", "These cells' mean spectrum absorbs at the index's wavelength (α is about 60,000 cm⁻¹), so that figure is the real part."]}, "run_times": ["melt and quench on a learned NEP in LAMMPS, and an anneal on PET-MAD-S 1.6, 6 runs (100 atoms): 999 to 1,481 s each on 4 vCPUs (AMD EPYC).", "r²SCAN+rVV10 relaxation in our DFT code, 6 runs (100 atoms): 73 to 261 s each on 8 vCPUs (AMD EPYC, Intel Xeon).", "r²SCAN optical spectrum and HSE06 levels in our DFT code, 6 runs (100 atoms): 102 to 183 s each on 16 vCPUs (AMD EPYC, Intel Xeon)."]}